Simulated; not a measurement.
{"formula": "V3Ru3Rh2", "space_group": "Pmmm", "property": "Bader charges", "method": {"name": "r²SCAN, with Bader's analysis of the density", "program": "our DFT code", "known_error": "In our tests on over 100 crystals, our DFT code's and VASP's mean charges of an element differed by 0.01 e in the median, and by about 0.3 e at most, in perchlorates, where our DFT code's match a calculation with all the electrons."}, "notes": ["Sites are numbered by element in the order of the structure's list, and are given only where an element's atoms differ by 0.05 e or more.", "A Bader charge is not an oxidation state: in a salt it's usually smaller, and in an alloy it also counts how the atoms share the space.", "Our own script averages the atoms' charges, and gives any maximum of the density on a bond between two like atoms of a non-metal or metalloid to those atoms.", "Electrons between the atoms, as in an electride, count as an atom's unless the density has a maximum there."], "caution": "The crystal's structure or ground state is in some doubt; see the notes after the results.", "values": {"mean_charges_e": {"V": 1.12, "Ru": -0.53, "Rh": -0.89}, "charges_of_unlike_sites_e": {"V1": 1.07, "V2": 1.15, "Ru1": -0.32, "Ru2": -0.87, "Ru3": -0.4}, "mean_basin_volumes_Å3": {"V": 9.6, "Ru": 15.6, "Rh": 16.3}}, "structure": {"cell": {"a": 3.628, "b": 3.813, "c": 7.815}, "sites": [["V", "1a", 0, 0, 0], ["V", "2r", 0, 0.5, 0.2662], ["Ru", "1c", 0, 0, 0.5], ["Ru", "1f", 0.5, 0.5, 0], ["Ru", "1h", 0.5, 0.5, 0.5], ["Rh", "2s", 0.5, 0, 0.2502]], "relaxed_in": "r²SCAN", "starting_structure": "a calculated one from the Alexandria database"}, "ground_state": {"method": "r²SCAN", "program": "our DFT code", "energy_above_hull_meV_per_atom": 95, "magnetic_order": "ferromagnetic", "kind_of_order_is_decided_in_this_method": false}, "notes_on_the_results": {"notes": ["The remaining notes are on the crystal's structure and ground state.", "The magnetic order is undecided, since the lowest states are too close to rank with confidence. DFT often gives a metal weak moments that the real one lacks, so this one's may not be real."]}, "run_times": {"this_property": ["Our DFT code, r²SCAN single point with Bader charges (8 atoms, 784 k-points, spin-polarised): 46 s on 16 vCPUs (AMD EPYC)."]}}